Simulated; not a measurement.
{"step": "SiH3CH3* → SiH2CH3* + H*", "covered_by": "CO*, 12 in the cell, or 9.7 a nm²", "face": "tetragonal MoSi₂(112)", "about": "Part of a network of reactions for the thermal atomic layer deposition of MoSi2 on itself. The slab was cut from the crystal at rev-vdW-DF2's lattice (a = 3.215, c = 7.867 Å), and is 8.3 Å thick, with its lowest 57% of atoms held and Si outermost. In rev-vdW-DF2 it had the lowest surface energy of 19 endings of 9 low-index faces that aren't polar, each in its smallest cell, at chemical potentials midway between those of the film's equilibria with its two neighbouring solids. In rev-vdW-DF2's tests of this slab with Cl, CO and an adatom, a finer k-mesh than the energies' moved an energy of adsorption by up to 0.02 eV (1.8%), a wider cell (where the site was the same) by 0.03 eV (2.3%), and more held layers by 0.09 eV (7.4%), where the percentages are of those energies' mean size. Its outer atoms shift off their symmetric places, in patterns that lie within 0.02 eV a cell of one another. The film is taken to be this form of the crystal, though it may grow in another, or be amorphous.", "method": "Plane-wave PAW DFT in our DFT code. rev-vdW-DF2 made the structures and vibrations, from starts that learned potentials proposed, and r²SCAN+rVV10, optB88-vdW and RPBE are single points on those structures. optB88-vdW is close kin to rev-vdW-DF2, so their agreement shows little. RPBE has no dispersion, so it binds large fragments too weakly, to the slab and to each other. A star marks what is adsorbed. Energies are electronic, with no zero-point energy unless they say so. PET-MAD ran with D3 dispersion. The slab is Mo24Si60, with its lowest 48 atoms held, in a cell of 1.24 nm² by 27.5 Å, with a dipole correction. Its k-mesh is 2×2 shifted for structures and 3×3 for energies, which are extrapolated from a Gaussian smearing of 0.2 eV. Each energy had a search for lower electronic states. rev-vdW-DF2's also tested for a magnet, and the other methods have spin only where it found one. In a bond or a structure the slab's atoms are marked (s) and the layer's (l), and z is from the slab's highest atom under the layer alone. Atoms count as bonded within 1.22 times the sum of their covalent radii plus 0.1 Å, and hollows of different stacking aren't told apart. Wavenumbers are with the slab held still, so by the reduced mass the stretch of a bond to one of its atoms is too low, by up to about half where that atom is much the lighter. The layer is held still too, so the stretch of a heavy atom's bond to one of its light atoms can be several times too low. The layer's copies are spectators, and whatever the equation names is added to them. Every structure has that same count, which stay whole on the slab but are arranged anew, and its energy is taken against the layer alone, as its own search arranged it, which needn't be the lowest way. What is added can squeeze the spectators into the rest of a small cell, which can cost more than on a wide face at this coverage. Only a metal atom that is added, bare or in a complex, may bond to spectators, and not if one of its ligands is their like. Any other bond to one counts as another species, and so as another step. Whether such a layer would form, or last at a process's temperature, isn't tested here. Each reactant and product is at its lowest found, in a cell of its own with the whole layer. But SiH3CH3* was sought by landing the free molecule, so a lower form may lie behind a barrier. A path may pass through such a form, and the values still count from the given one.", "the_layer_alone_in_rev-vdW-DF2": {"copies_by_their_bonds": {"C to 2 Si": 5, "C to 1 Mo": 3, "C to 1 Mo and 1 Si": 2, "C to 2 Si; O to 1 Si": 1, "C to 1 Si": 1}, "it_rebuilds_the_face": "It moves atoms of the slab by up to about 1.7 Å."}, "search": "The learned potential PET-MAD began 18 scans and 40 guesses with the bonds half made, tried tops in 112 further arrangements of the spectators, and refined the lowest.", "known_errors": ["Against 15 barriers of small molecules on Ru, Rh, Ir and NiAl, derived from measurements (three are those of functionals that match molecular beams, one of them RPBE), the mean absolute error was 0.41 eV (46% of the mean size) in rev-vdW-DF2, 0.50 (55%) in r²SCAN+rVV10, 0.35 (39%) in optB88-vdW and 0.16 (18%) in RPBE. On average rev-vdW-DF2 put the 7 from the gas 0.56 eV (77%) too low, the 5 splittings on the surface 0.29 eV (31%) too low and the 3 recombinations 0.28 eV (22%) too high. In rev-vdW-DF2, 29 differences between them of over 0.2 eV (0.87 on average) were 58% off, and 86% had the right sign. So rev-vdW-DF2 missed our pass mark (0.2 eV and 25%, with differences under 50% off and 85% right in sign). RPBE met it. Trends between faces are barely tested. No measured case had a halogen, a precursor or a large ligand, or was on Mo or a silicide.", "That check is of clean faces. Among spectators only two values were checked, water's binding among O on Ru and CO's barrier to burning among O on Rh (with 0.44 of a layer, against the measured 0.5), and the mean absolute error was 0.18 eV (20% of the mean size) in rev-vdW-DF2, 0.33 (37%) in r²SCAN+rVV10, 0.18 (21%) in optB88-vdW and 0.27 (30%) in RPBE. These are too few for a pass.", "A lower arrangement may exist. A fragment that is no step's reactant has seldom had such a start.", "Of 161 random states and tops on covered faces, a search twice as long from another seed found one lower by over 0.1 eV for 29 (18%), by 1.12 eV at most, and only a higher one for 25. It found one for 1 of the 2 that had none.", "In 14 random cases with no spin in the narrower cells, VASP's r²SCAN+rVV10 gave the saddles' heights over their two ends within 0.008 eV of this program's on average (1.0% of their mean size), and 0.04 eV at worst."], "outcome": "Its barrier is unknown, which doesn't show that the step is slow. At the top that was found, a spectator had reacted or been pushed off, or an atom of the slab had left its site. That may mean that the layer leaves it no room or reacts with it, or only that the search failed.", "reaction_energy_eV": {"clean": {"rev-vdW-DF2": -1.07, "r²SCAN+rVV10": -1.24, "optB88-vdW": -1.06, "RPBE": -1.1}}, "doubts": ["Some of these results are doubtful; see the notes after them."], "notes_on_the_results": {"doubts": ["SiH3CH3*, with the layer, moves an atom of the slab by about 2.31 Å, so it doesn't simply lie on the face as that was cut.", "In rev-vdW-DF2 1 of 6 starts of SiH3CH3* didn't stay as they were. The lowest of those moved an atom of the surface by 2.7 Å, 0.72 eV below the given state, which may be short-lived.", "SiH2CH3*, with the layer, moves an atom of the slab by about 1.74 Å, so it doesn't simply lie on the face as that was cut.", "In rev-vdW-DF2 3 of 5 starts of SiH2CH3* didn't stay as they were. The lowest of those moved an atom of the surface by 2.6 Å, 1.13 eV below the given state, which may be short-lived.", "H*, with the layer, moves an atom of the slab by about 1.71 Å, so it doesn't simply lie on the face as that was cut."]}, "run_times": ["a search for a fragment's layers with the learned potential PET-MAD (128 atoms): 5,764 s on 16 vCPUs (AMD EPYC).", "anneals by molecular dynamics, and relaxations with a learned potential, and not DFT (108 atoms): 107 s on one shared H100.", "relaxations with a learned potential, and not DFT (108 atoms): 2 s on one shared H100.", "rev-vdW-DF2 relaxation of a slab in our DFT code, 4 runs (108 atoms): 135 to 242 s each on 16 vCPUs (AMD EPYC).", "rev-vdW-DF2 single point on a slab in our DFT code, with a search for lower electronic states, 4 runs (108 to 116 atoms): 24 to 604 s each on 16 vCPUs (AMD EPYC, Intel Xeon).", "a search for a fragment's poses with the learned potential PET-MAD (92 atoms): 334 s on 16 vCPUs (AMD EPYC).", "a search for a step's saddles with the learned potential PET-MAD, 2 runs (92 to 116 atoms): 2,032 to 2,549 s each on 16 vCPUs (AMD EPYC, Intel Xeon).", "a search for a fragment's poses among spectators with the learned potential PET-MAD (116 atoms): 1,423 s on 16 vCPUs (Intel Xeon).", "rev-vdW-DF2 search for a saddle and its ends in our DFT code, with the learned potential PET-MAD choosing the steps (116 atoms): 5,772 s on 16 vCPUs (Intel Xeon).", "r²SCAN+rVV10 single point on a slab in our DFT code, with a search for lower electronic states, 2 runs (108 to 116 atoms): 128 to 153 s each on 16 vCPUs (AMD EPYC).", "optB88-vdW single point on a slab in our DFT code, with a search for lower electronic states, 2 runs (108 to 116 atoms): 62 to 88 s each on 16 vCPUs (AMD EPYC, Intel Xeon).", "RPBE single point on a slab in our DFT code, with a search for lower electronic states, 2 runs (108 to 116 atoms): 41 to 45 s each on 16 vCPUs (AMD EPYC).", "rev-vdW-DF2 force constants of an adsorbate by finite differences in our DFT code, 2 runs (116 atoms): 653 to 1,152 s each on 16 vCPUs (Intel Xeon)."]}